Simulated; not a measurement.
{"formula": "Ho(CH3ON)2(HCO2)3", "space_group": "C2", "property": "lattice thermal conductivity", "of": {"temperature_K": 600}, "method": {"name": "the phonons' Boltzmann equation with three-phonon, four-phonon and isotope scattering, and wave-like tunnelling between branches, on forces from r²SCAN", "program": "Our DFT code, phono3py 4.13 and FourPhonon 1.3, with our own scripts for the force constants", "known_error": "In our tests near 300 K, some in PBEsol, crystals that were too anharmonic for this method or had imaginary modes came out at 0.3 to 4 times the measured value."}, "notes": ["An element's sites are numbered in the order in which the structure lists them.", "Wavevectors q are in the reciprocal axes of the conventional cell.", "Our tests of these vibrations against measurement had no crystal with a partly filled 4f shell in the core.", "The remaining notes are on the crystal's structure and ground state.", "Another structure of this formula may hold other molecules, as an isomer does, and then isn't a form of the same compound.", "Ho is calculated as trivalent, with its 4f electrons held in the core, so their moment and levels are left out. Its PAW file is pslibrary's, regenerated with an added f projector that was set by agreement with VASP.", "The gap in r²SCAN is usually too narrow, but the 4f levels that are left out, above all Pr's and Tb's, can really lie inside a wide gap, and make the real one narrower still."], "caution": "Some of these results are doubtful; see the notes after them.", "structure": {"cell": {"a": 11.24, "b": 7.048, "c": 6.506, "beta": 108.93}, "sites": [["N", "4c", 0.151, 0, 0.9692], ["H", "2a", 0, 0.6039, 0], ["H", "4c", 0.0113, 0.978, 0.681], ["H", "4c", 0.1249, 0.1371, 0.9736], ["H", "4c", 0.1872, 0.148, 0.3881], ["H", "4c", 0.2197, 0.941, 0.0965], ["Ho", "2b", 0, 0.5179, 0.5], ["C", "2a", 0, 0.449, 0], ["C", "4c", 0.0884, 0.9002, 0.7979], ["C", "4c", 0.2386, 0.2195, 0.5421], ["O", "4c", 0.004, 0.3652, 0.831], ["O", "4c", 0.1116, 0.7322, 0.7652], ["O", "4c", 0.1473, 0.6857, 0.3713], ["O", "4c", 0.1755, 0.3309, 0.619]], "relaxed_in": "r²SCAN", "starting_structure": "a measured one from the Crystallography Open Database"}, "values": {"conductivity_W_per_m_K": null}, "ground_state": {"method": "r²SCAN", "program": "our DFT code", "energy_above_hull_meV_per_atom": 121, "magnetic_order_without_4f_moments": "none"}, "notes_on_the_results": {"notes": ["The conductivity isn't settled, since at 600 K the calculated widths of its phonons are on average 82.7% of their frequencies, counting none as over 100%, and we trust this perturbation theory only up to 8%. Without four-phonon scattering, whose calculated rates are unsure once they are so high, the mean width would be 11.4%. The fitted force constants give no imaginary phonon.", "The solution itself came to 2.99 W/(m K), as a mean over directions. That and the figures below may be far off, and count as no values. In our tests, crystals that were too anharmonic mostly came out at 0.4 to 0.9 times their measured conductivities, but CuI at 4 times. The force constants were fitted to the forces in 142 randomly displaced supercells, with Born charges found by perturbation theory in our DFT code with r²SCAN.", "By direction, the solution came to 2.02 W/(m K) along a, 3.66 along b and 2.33 along c, and its principal values are 1.18, 3.66 and 4.11. The lowest lies 32° from a.", "The heat capacity is 2.85 MJ/(m³ K). In displacements as large as classical thermal motion's, the cubic forces are 21% of the harmonic ones. The strongest bonds set that figure, which says little of a loosely held atom. Over all the modes, most of which carry little heat, the phonons' widths are on average 82.7% of their frequencies, and would be 11.4% without four-phonon scattering. Four-phonon collisions make 88% of the scattering of those that carry the heat.", "Half of the heat is carried by phonons below 38 cm⁻¹, and nine tenths below 307, in a spectrum that reaches 3557 and whose widest gap runs from 1751 to 2975. Half is carried by free paths of over 0.37 nm, in modes that hold 0.29% of the heat capacity. Half is carried by phonons that are faster than 2.3 km/s, and half by those that live longer than 0.16 ps. These medians follow whichever modes still carry the heat, so more scattering can raise them. Those figures are of the mean over directions. In the worst one, half of the heat is carried by modes that hold 0.20% of the heat capacity, and the carriers' velocities have a median component that way of 1.9 km/s, and their lifetimes a median of 0.11 ps. In the best, those are 0.14%, 2.1 km/s and 0.16 ps.", "By frequency, in steps of 200 cm⁻¹ from zero, the shares of the heat are 86, 8, 0, 1, 0 and 0%, with 5% above 1200. By branch, counted from the lowest at each wavevector, the first 6 carry 30, 26, 28, 1, 0 and 0%, and the other 69 together 15%.", "These are the 8 modes with the largest shares of the heat on this mesh of 210 wavevectors, each with its number of equivalent wavevectors, its frequency, speed and lifetime, and their joint share: branch 1 at q = (0, 0, 1/7), ×2, 15 cm⁻¹, 2.3 km/s, 0.92 ps, 7.6%; branch 3 at q = (1/3, 0, 0), ×2, 54 cm⁻¹, 4.7 km/s, 0.16 ps, 7.5%; branch 3 at q = (0, 1/5, 0), ×2, 38 cm⁻¹, 3.5 km/s, 0.24 ps, 6.2%; branch 3 at q = (0, 1/5, 1/7), ×4, 50 cm⁻¹, 3.4 km/s, 0.14 ps, 5.2%; branch 2 at q = (0, 1/5, 0), ×2, 28 cm⁻¹, 2.9 km/s, 0.25 ps, 4.5%; branch 2 at q = (1/3, 0, −1/7), ×2, 29 cm⁻¹, 2.6 km/s, 0.26 ps, 3.6%; branch 2 at q = (1/3, 0, 0), ×2, 29 cm⁻¹, 2.5 km/s, 0.21 ps, 3.0%; branch 1 at q = (0, 1/5, 1/7), ×4, 29 cm⁻¹, 2.2 km/s, 0.18 ps, 2.9%. The modes nearest Γ also stand for the longer waves that the mesh misses, so their shares, and those of the lowest frequencies, depend on the mesh. The four-phonon rates are sampled at random, so the lifetime and share of a mode that is scattered mostly that way can be far off.", "It would be 8% higher without four-phonon scattering, the same with one isotope of each element, and the same by relaxation times, which treat every collision as resisting the flow. Tunnelling between modes gives 99% of it, or 3.0 W/(m K), which is left out of the shares of the heat above. In grains of 100 nm, whose walls scatter every phonon, it is 2.99 W/(m K), or 100% as much. That includes 3.0 W/(m K) of tunnelling, which was calculated again with the walls' scattering added to the modes' widths. Of the heat in those grains, tunnelling aside, half is carried below 38 cm⁻¹ and nine tenths below 307, and the lowest three branches carry 83%. With tunnelling, the conductivity within such a grain is 2.02 W/(m K) along a, 3.66 along b and 2.33 along c. Tunnelling isn't calculated again for the mean values without four-phonon scattering and with one isotope of each element, but is held at 3.0 W/(m K).", "By the fitted force constants, the lowest optical mode at Γ is 76 cm⁻¹, moving the atoms mostly along a, with 50% of its kinetic energy on N, 17% on C (14% on C2), 12% on H, 11% on Ho and 10% on O; and the lowest mode of the waves that double the cell, at q = (0, 0, 1/2), is 42 cm⁻¹, with 35% of its kinetic energy on O (15% on O3 and 13% on O4), 33% on Ho, 18% on C (12% on C3) and 10% on N. A mode can be low because its atoms are heavy, so these shares needn't show which atom is held most loosely.", "At 600 K its phonons are strongly damped. Heat then also shifts their frequencies, which is left out, and can change the value by a third or more. The widths and the four-phonon share may be too high, and the conductivity too low, since the crystal has stiff bonds, with phonons up to 3557 cm⁻¹, and where such bonds swing, as in a molecular ion, this method can overstate four-phonon scattering. The 4f levels of Ho, which scatter phonons and hold heat in a real crystal, are left out. Hydrogen's zero-point motion is large, and its effect on the force constants is left out. In our test, r²SCAN gave LiH 1.5 times its measured conductivity, and NaH 3 times a pressed pellet's.", "A separate calculation of its harmonic spectrum, by frozen waves, found no imaginary mode at its own wavevectors.", "The remaining notes are on the crystal's structure and ground state.", "Another structure of this formula, one from the Materials Project in space group C222_1, lies 7 meV per atom below the crystal."]}, "run_times": {"this_property": ["Drawing of randomly displaced supercells: 4 s on 4 vCPUs (AMD EPYC).", "Our DFT code, r²SCAN single point, 116 runs: from 5 s (100 atoms, 4 k-points) to 18 s (100 atoms, 2×2×2 k-mesh) on 16 vCPUs, summing to 20 min.", "Our DFT code, r²SCAN single point, 30 runs: from 14 s (100 atoms, 2 k-points) to 20 s (75 atoms, 4 k-points) on 4 vCPUs (AMD EPYC), summing to 8.5 min.", "Our DFT code, r²SCAN DFPT permittivity and Born charges with their ground state (25 atoms, 48 k-points): 70 s on 16 vCPUs (AMD EPYC).", "phono3py and FourPhonon, phonon Boltzmann transport with three-phonon scattering and randomly sampled four-phonon processes, after a fit of force constants to given forces (25 atoms, 210 three-phonon q-points): 21 min on 16 vCPUs (AMD EPYC).", "Together these used 12 vCPU-hours."]}}